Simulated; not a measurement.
{"material": "amorphous Sb₂₇In₇Se₆₆", "family": "infrared chalcogenide glasses", "design": {"base": "Se", "second": "In", "second_percent": 7, "third": "Sb", "third_percent": 27, "fourth": null, "fourth_percent": 0}, "nominal_atomic_percent": {"In": 7.0, "Sb": 27.0, "Se": 66.0}, "method": "A learned potential (a NEP) made 4 melts of about 100 atoms at 1400 K. The DFT code then cooled them on r²SCAN+rVV10's own forces, from 1200 to 300 K at 14 K/ps under 0.3 GPa, at Γ, with large-core PAW datasets, a cutoff of 300 eV, a smearing of 0.15 eV, steps of 10 fs and a loose convergence of the electrons. It then relaxed the atoms and the volume at 0 K, with its usual datasets. The load was chosen to bring six trial glasses near their measured densities when a learned potential cooled them. So fast a quench leaves more disorder than a real glass has, and the composition may really crystallise or unmix. The DFT code calculated the cells in r²SCAN+rVV10 at Γ, without spin. A cell counts as relaxed if no force is over 0.15 eV/Å. A learned potential proposes how the ions follow a strain or a field, and directions in which it slides are pinned. That can leave one cell's modulus a fifth too high. The moduli are Voigt's averages, an upper bound. Neighbours are counted within 0.4 Å of the sum of their covalent radii but not across four-membered rings, and their means are over the atoms. The mean bond length averages each kind of bond's median. The formation energy is from the elements' crystals, in the same build and at the same cutoff but on their own k-meshes, with no correction. The electrons' responses are plain r²SCAN's. ε∞ and the Born charges are by perturbation theory, on a shifted 2×2×2 mesh. The spectrum is the DFT code's, of independent electrons on a 2×2×2 mesh, with the empty bands raised by HSE06's shift. Tauc's line is fitted where α is 100,000 to 400,000 per cm. The index is at 1550 nm, from that spectrum alone. The index leaves out the defects' absorption, below the Tauc gap or under 0.25 eV in r²SCAN. From that cut up to the foot of the range of Tauc's fit, or to 0.2 eV above the cut if that is higher, ε₂ is capped by a curve of Tauc's form, (1 − cut/E)², which is scaled to meet the spectrum there, so that ε₂ falls to zero with no step. That shape is a choice. The index's standard error holds the cut and the cap still. A nearly gapless cell's index can be a fifth from the others'. In plain r²SCAN the mean gap of the cells is 1.20 eV at Γ, but 1.12 eV on the spectrum's mesh, so a gap at Γ can overstate a cell's band gap.", "check_against_measurements": "None of these values has been checked against measurements.", "density_g_per_cm3": {"mean": 5.03, "standard_error": 0.024, "cells": 4}, "youngs_modulus_gpa": null, "refractive_index": {"mean": 3.029, "standard_error": 0.013, "cells": 4}, "static_dielectric_constant": {"mean": 21.663, "standard_error": 0.81, "cells": 4}, "tauc_gap_ev": {"mean": 1.47, "standard_error": 0.029, "cells": 4}, "mean_coordination": {"mean": 2.625, "standard_error": 0.026, "cells": 4}, "mean_bond_length_angstrom": {"mean": 2.606, "standard_error": 0.007, "cells": 4}, "formation_energy_ev_per_atom": {"mean": -0.209, "standard_error": 0.002, "cells": 4}, "reuss_lower_bound_on_youngs_modulus_gpa": null, "neighbours": {"In": {"Se": {"number": 4.536, "median_distance_angstrom": 2.663}}, "Sb": {"Se": {"number": 3.111, "median_distance_angstrom": 2.628}}, "Se": {"In": {"number": 0.481, "median_distance_angstrom": 2.663}, "Sb": {"number": 1.273, "median_distance_angstrom": 2.628}, "Se": {"number": 0.47, "median_distance_angstrom": 2.368}}}, "spectrum": {"note": "Near and below the gap it includes the defect states that so fast a quench leaves. There one cell's transition can dominate, and so coarse a mesh can exaggerate it.", "photon_energy_ev": [0.5, 1.0, 1.5, 2.0, 2.5, 3.0, 3.5, 4.0, 4.5], "epsilon_2": [0.0, 0.0, 0.18, 2.941, 7.084, 10.367, 11.71, 11.775, 10.999]}, "each_cells_hse06_gap_between_levels_at_gamma_ev": [1.526, 1.641, 1.503, 1.713], "hse06_shift_of_the_spectrum_ev": 0.417, "each_cells_refractive_index": [3.017, 3.035, 3.063, 3.0], "notes_on_the_results": {"why_null": "Values of youngs_modulus_gpa and reuss_lower_bound_on_youngs_modulus_gpa that aren't known to be sound are left out.", "remarks": ["HSE06's highest filled and lowest empty levels at Γ may be a defect's.", "HSE06's shift is how much further apart it puts the six levels on each side of the gap, on average, than r²SCAN does.", "Tauc's line is fitted to the cells' mean r²SCAN spectrum of independent electrons, raised by HSE06's shift, where α is 100,000 to 400,000 cm⁻¹.", "The cells that have a spectrum have a mean density of 5.030 g/cm³.", "The index depends on the place and the shape of its cut. With a linear ramp from 0.2 eV below the cut to 0.2 eV above it, in place of the cap, it would be 3.031."]}, "run_times": ["melt and quench on a learned NEP in LAMMPS, and an anneal on PET-MAD-S 1.6, of which only 4 hot melts are used here, 6 runs (100 atoms): 1,409 to 2,095 s each on 4 vCPUs (AMD EPYC).", "r²SCAN+rVV10 dynamics in the DFT code, for one of a quench's four stages, 16 runs (100 atoms): 181 to 277 s each on one H100.", "r²SCAN+rVV10 relaxation, 4 runs (100 atoms): 90 to 213 s each on 8 vCPUs (AMD EPYC).", "r²SCAN optical spectrum and HSE06 levels in the DFT code, 4 runs (100 atoms): 139 to 321 s each on 16 vCPUs (AMD EPYC, Intel Xeon).", "r²SCAN+rVV10 elastic constants in the DFT code, with the ions' moves proposed by the learned potential PET-MAD-S 1.6, 4 runs (100 atoms): 178 to 427 s each on 16 vCPUs (AMD EPYC, Intel Xeon).", "r²SCAN response to a field in the DFT code, 4 runs (100 atoms): 21 to 25 s each on one H100.", "r²SCAN+rVV10 force constants in the DFT code, along moves proposed by the learned potential PET-MAD-S 1.6, 4 runs (100 atoms): 150 to 285 s each on 16 vCPUs (AMD EPYC, Intel Xeon)."]}